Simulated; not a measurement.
{"material": "amorphous Hf₀.₉Be₀.₁O₁.₉ on monolayer MoSe₂", "family": "amorphous insulators on monolayer channels", "design": {"channel": "MoSe2", "host": "Hf", "guest": "Be", "share": 0.1, "nitrogen": 0}, "what": "one periodic stack of amorphous Hf₀.₉Be₀.₁O₁.₉ and monolayer MoSe₂, with two interfaces", "formula": "Be4Hf37Mo12H8O82Se24", "method": "A stack is periodic, with one perfect trigonal prismatic sheet of 12 formula units between the two faces of a film of the insulator. The film was melted and quenched alone by the learned potential PET-MAD, with every mass set to 25 u, and four hydrogens on each face, which extra anions balance (two H₂O in an oxide). Restraints kept it within 21 Å, the anions apart, and each hydrogen on an anion near its face. That potential, with D3's dispersion, laid the sheet on the film and set the stack's height. Then r²SCAN+rVV10 relaxed its atoms for up to about eight steps at Γ, and r²SCAN at one other k-point lined up the sheet and the film's middle by the potentials at their atoms. The insulator's edges are medians over 6 cells of the glass alone, which PET-MAD quenched and r²SCAN relaxed. They are from PBE0 with 1/ε∞ of exact exchange, in one snapshot of PET-MAD's zero-point and 300 K vibrations. The sheet is cut from the 2H crystal, as r²SCAN+rVV10 relaxes that. Its edges are the free sheet's in HSE06, each moved as spin–orbit coupling moves r²SCAN's. The code is our DFT code, but for the crystal, the spin–orbit shifts and the glass's ε∞, which are VASP's.", "check_against_measurements": {"summary": "This method failed its check, against 20 barriers for holes by photoemission on MoS₂ and WS₂ of one or more layers. A change of insulator was 1.31 eV off (root mean square), where 0.5 was allowed and predicting no change gives 1.28. The values were 1.0 eV off, and the worst, one each of TiO₂ and ZnO, 2.5 eV. Three changes of channel on silica were 0.95 eV off, against 0.57. Six conduction edges by internal photoemission were from 0.4 eV too low to 1.4 eV too high. These figures are from before hydrogen was tethered to the anions in the melt. The channel's gap, which the barrier for electrons subtracts, is unchecked, as are the density, the permittivity and the bonds.", "properties": {}}, "caveats": ["The barriers rest on the dipoles of the film's faces, which the potential and the assumed amount of hydrogen set, and the standard errors leave that out. The potential feels no long-range field, and nothing keeps a film unpolarised. So a stack's barriers are for the film's middle, between faces whose own can differ by 2 eV. An insulator that is grown on a sheet may meet it quite differently, and its screening of the sheet's gap isn't included.", "A stack has a gap if r²SCAN gives it over 0.3 eV at its one k-point. The others are averaged in, and the mean is unsound if they are the majority.", "By our own rule, a cell is partly crystallised if its cations' strongest Bragg peak is over half a perfect crystal's. Glassy ones have 0.15 to 0.4 of it, and some lie between.", "The hybrid's gaps of these glasses can miss those of real films by about 2 eV either way. Silica's is 9.9 eV against a measured 8.9 (Afanas'ev and Stesmans, 2000).", "The quick quench leaves defects in some films, such as molecules of water, or silicon with under four anions."], "this_stack": {"electron_barrier_ev": 1.546, "hole_barrier_ev": 2.747, "r2scan_gap_at_one_k_point_ev": 2.001}, "mean_of_all_stacks": {"electron_barrier_ev": 1.829, "hole_barrier_ev": 2.462, "percent_with_a_gap": 100.0}, "partly_crystallised": false, "strongest_bragg_peak_of_the_cations": 0.211, "closest_pair_across_without_hydrogen": {"atoms": "Se–O", "angstrom": 2.92}, "hydrogens_on_no_anion": 0, "oxygens_with_two_or_more_hydrogens": 0, "quench_ps": 13.8, "structure_from_learned_potential": {"lattice_angstrom": [[11.46, 0.0, 0.0], [-5.73, 9.924, 0.0], [0.0, 0.0, 26.159]], "sites_fractional": [["Mo", 0.1649, 0.6658, 0.057], ["Se", 0.833, 0.333, 0.994], ["Se", 0.8297, 0.3336, 0.1187], ["Mo", 0.3313, 0.9993, 0.0566], ["Se", 0.9994, 0.6666, 0.9933], ["Se", 0.9978, 0.6655, 0.1201], ["Mo", 0.165, 0.1656, 0.0566], ["Se", 0.8309, 0.8307, 0.9949], ["Se", 0.8316, 0.8324, 0.1202], ["Mo", 0.3314, 0.4988, 0.0572], ["Se", 0.9982, 0.1664, 0.9938], ["Se", 0.9986, 0.1653, 0.1201], ["Mo", 0.4986, 0.8325, 0.0571], ["Se", 0.1649, 0.4987, 0.9939], ["Se", 0.1648, 0.4994, 0.1205], ["Mo", 0.4975, 0.3322, 0.0564], ["Se", 0.1647, 0.999, 0.9933], ["Se", 0.1652, 0.9996, 0.12], ["Mo", 0.6634, 0.6648, 0.0572], ["Se", 0.3313, 0.333, 0.9933], ["Se", 0.3314, 0.3319, 0.1199], ["Mo", 0.8319, 0.9993, 0.0571], ["Se", 0.4978, 0.6654, 0.9939], ["Se", 0.4977, 0.6659, 0.1204], ["Mo", 0.6639, 0.1653, 0.0563], ["Se", 0.3321, 0.8322, 0.9938], ["Se", 0.3316, 0.833, 0.1199], ["Mo", 0.8313, 0.5005, 0.0562], ["Se", 0.4978, 0.1656, 0.993], ["Se", 0.498, 0.1661, 0.1197], ["Mo", 0.9993, 0.8327, 0.057], ["Se", 0.6638, 0.4992, 0.9931], ["Se", 0.6642, 0.4984, 0.1199], ["Mo", 0.9988, 0.3325, 0.0574], ["Se", 0.6654, 0.9986, 0.9934], ["Se", 0.6654, 0.0003, 0.1202], ["O", 0.644, 0.1558, 0.6037], ["Hf", 0.3679, 0.8822, 0.4298], ["Hf", 0.4958, 0.1879, 0.4909], ["O", 0.6442, 0.3603, 0.5165], ["O", 0.5431, 0.8398, 0.3281], ["Hf", 0.6703, 0.0305, 0.3451], ["O", 0.7381, 0.7291, 0.7733], ["O", 0.7262, 0.5941, 0.6496], ["O", 0.4759, 0.2331, 0.4144], ["O", 0.3971, 0.6649, 0.5347], ["Hf", 0.4313, 0.6498, 0.3472], ["O", 0.0612, 0.594, 0.6082], ["O", 0.3012, 0.9989, 0.4692], ["O", 0.1146, 0.1332, 0.4005], ["O", 0.6808, 0.4786, 0.8048], ["O", 0.0247, 0.4742, 0.7012], ["O", 0.5342, 0.2789, 0.7402], ["O", 0.1045, 0.77, 0.6712], ["Hf", 0.3211, 0.1675, 0.7208], ["O", 0.6135, 0.0246, 0.6985], ["O", 0.5392, 0.5499, 0.4875], ["O", 0.1772, 0.7041, 0.7541], ["Hf", 0.2079, 0.6527, 0.5557], ["O", 0.2105, 0.5101, 0.3526], ["Hf", 0.1222, 0.3065, 0.3586], ["O", 0.7413, 0.8581, 0.4711], ["Hf", 0.7602, 0.1328, 0.7526], ["O", 0.9101, 0.2957, 0.6047], ["O", 0.8275, 0.5458, 0.5697], ["Hf", 0.196, 0.9391, 0.537], ["O", 0.0175, 0.9024, 0.4911], ["Hf", 0.6844, 0.679, 0.4384], ["Hf", 0.5752, 0.8412, 0.5351], ["O", 0.9639, 0.0949, 0.4912], ["O", 0.439, 0.4645, 0.5795], ["O", 0.5472, 0.6994, 0.6594], ["Be", 0.7927, 0.6325, 0.8032], ["O", 0.3628, 0.8532, 0.6779], ["O", 0.7142, 0.287, 0.884], ["O", 0.8162, 0.7113, 0.8575], ["O", 0.554, 0.9032, 0.6029], ["Hf", 0.6211, 0.3949, 0.6772], ["O", 0.5856, 0.0971, 0.7912], ["O", 0.8649, 0.2037, 0.6888], ["O", 0.7611, 0.0144, 0.5512], ["O", 0.9584, 0.0833, 0.5982], ["Hf", 0.9826, 0.2323, 0.5448], ["O", 0.1766, 0.0624, 0.5904], ["O", 0.886, 0.7938, 0.4064], ["Be", 0.9123, 0.3506, 0.6658], ["O", 0.9176, 0.795, 0.692], ["O", 0.2832, 0.4028, 0.4375], ["Hf", 0.4843, 0.4372, 0.7891], ["O", 0.301, 0.5641, 0.7174], ["Hf", 0.4404, 0.9382, 0.7473], ["O", 0.1775, 0.3318, 0.5512], ["O", 0.8193, 0.0192, 0.7819], ["Hf", 0.8642, 0.8977, 0.821], ["O", 0.2892, 0.8513, 0.5776], ["O", 0.1708, 0.5294, 0.4931], ["O", 0.7985, 0.4062, 0.6579], ["O", 0.8137, 0.026, 0.3834], ["O", 0.4141, 0.5437, 0.2847], ["Hf", 0.981, 0.7149, 0.4544], ["O", 0.4047, 0.0984, 0.5587], ["Hf", 0.7533, 0.0604, 0.6307], ["O", 0.7213, 0.2295, 0.3688], ["O", 0.4672, 0.2863, 0.8447], ["Hf", 0.3095, 0.2489, 0.4245], ["Hf", 0.3352, 0.4725, 0.511], ["O", 0.7509, 0.0942, 0.2735], ["O", 0.2979, 0.9915, 0.7562], ["O", 0.4856, 0.9085, 0.4881], ["Hf", 0.8728, 0.9141, 0.54], ["Hf", 0.1934, 0.6533, 0.6759], ["Hf", 0.8343, 0.3197, 0.4352], ["O", 0.9325, 0.6491, 0.7769], ["O", 0.5418, 0.5094, 0.7146], ["O", 0.4241, 0.5504, 0.8208], ["Be", 0.9054, 0.2128, 0.2624], ["O", 0.4123, 0.1416, 0.6551], ["Hf", 0.9283, 0.6613, 0.6314], ["Hf", 0.3076, 0.6111, 0.7912], ["O", 0.0091, 0.3377, 0.4121], ["Hf", 0.0027, 0.9729, 0.6479], ["O", 0.8843, 0.989, 0.8865], ["Hf", 0.6392, 0.2864, 0.8174], ["O", 0.5639, 0.6163, 0.3795], ["O", 0.4345, 0.8055, 0.7937], ["O", 0.3071, 0.2884, 0.769], ["O", 0.4932, 0.0151, 0.3789], ["O", 0.3066, 0.3069, 0.3469], ["O", 0.9604, 0.8307, 0.5909], ["Hf", 0.0874, 0.8363, 0.7448], ["O", 0.3568, 0.7032, 0.4128], ["Hf", 0.7679, 0.3447, 0.5753], ["O", 0.9406, 0.5225, 0.4296], ["O", 0.1587, 0.7474, 0.4144], ["Hf", 0.9318, 0.9884, 0.4263], ["O", 0.3561, 0.2633, 0.5024], ["Hf", 0.3581, 0.244, 0.5937], ["O", 0.7898, 0.6198, 0.4819], ["O", 0.102, 0.7351, 0.5151], ["Hf", 0.7086, 0.7281, 0.6975], ["O", 0.0351, 0.9247, 0.7979], ["O", 0.8702, 0.3116, 0.5115], ["Be", 0.5761, 0.1716, 0.3979], ["Hf", 0.3914, 0.5246, 0.6565], ["Hf", 0.4483, 0.9984, 0.6208], ["O", 0.8016, 0.9252, 0.6658], ["O", 0.697, 0.7435, 0.5585], ["O", 0.9176, 0.2816, 0.2133], ["O", 0.1299, 0.0317, 0.7039], ["O", 0.6403, 0.1728, 0.4556], ["O", 0.3285, 0.3107, 0.6613], ["O", 0.5747, 0.359, 0.6035], ["Hf", 0.9932, 0.5122, 0.7732], ["Hf", 0.647, 0.5379, 0.5504], ["O", 0.0095, 0.2347, 0.302], ["O", 0.1221, 0.5055, 0.8198], ["Hf", 0.1479, 0.5607, 0.4192], ["O", 0.272, 0.5841, 0.62], ["O", 0.8208, 0.3268, 0.7804], ["H", 0.0039, 0.352, 0.2021], ["H", 0.3743, 0.3789, 0.3258], ["H", 0.6997, 0.0719, 0.2423], ["H", 0.3523, 0.5156, 0.2566], ["H", 0.8798, 0.9565, 0.9206], ["H", 0.3771, 0.2115, 0.8481], ["H", 0.8657, 0.703, 0.8854], ["H", 0.7803, 0.264, 0.8944]]}, "structure_after_r2scan": {"lattice_angstrom": [[11.46, 0.0, 0.0], [-5.73, 9.924, 0.0], [0.0, 0.0, 26.159]], "sites_fractional": [["Mo", 0.1865, 0.6782, 0.0531], ["Se", 0.855, 0.3458, 0.9901], ["Se", 0.8522, 0.3474, 0.1158], ["Mo", 0.3532, 0.0121, 0.0531], ["Se", 0.021, 0.6796, 0.9892], ["Se", 0.0194, 0.678, 0.1164], ["Mo", 0.1866, 0.1784, 0.0529], ["Se", 0.8531, 0.8437, 0.991], ["Se", 0.8532, 0.8447, 0.1167], ["Mo", 0.3533, 0.5123, 0.0532], ["Se", 0.0202, 0.1793, 0.9897], ["Se", 0.0209, 0.1783, 0.1168], ["Mo", 0.5204, 0.8455, 0.0533], ["Se", 0.1865, 0.5115, 0.9897], ["Se", 0.1867, 0.512, 0.117], ["Mo", 0.52, 0.3451, 0.0528], ["Se", 0.1869, 0.0121, 0.9893], ["Se", 0.187, 0.0123, 0.1168], ["Mo", 0.6852, 0.6772, 0.0533], ["Se", 0.3531, 0.3456, 0.9894], ["Se", 0.3534, 0.3452, 0.1164], ["Mo", 0.8536, 0.0127, 0.0535], ["Se", 0.5197, 0.6787, 0.9895], ["Se", 0.5197, 0.6785, 0.1169], ["Mo", 0.6863, 0.1789, 0.053], ["Se", 0.3536, 0.8451, 0.9897], ["Se", 0.3533, 0.8453, 0.1166], ["Mo", 0.8529, 0.5131, 0.0522], ["Se", 0.5193, 0.1781, 0.9894], ["Se", 0.5199, 0.1788, 0.1166], ["Mo", 0.0212, 0.8456, 0.0533], ["Se", 0.6854, 0.5117, 0.9888], ["Se", 0.6864, 0.5112, 0.1165], ["Mo", 0.0203, 0.3453, 0.0536], ["Se", 0.6868, 0.0123, 0.9897], ["Se", 0.6869, 0.0131, 0.117], ["O", 0.6437, 0.1546, 0.6019], ["Hf", 0.3605, 0.8755, 0.4316], ["Hf", 0.4925, 0.1865, 0.4925], ["O", 0.6507, 0.3592, 0.5136], ["O", 0.5384, 0.8308, 0.3357], ["Hf", 0.6644, 0.0246, 0.3485], ["O", 0.7268, 0.7219, 0.7731], ["O", 0.7121, 0.5867, 0.6461], ["O", 0.4716, 0.2292, 0.4153], ["O", 0.3906, 0.6635, 0.5364], ["Hf", 0.4221, 0.6399, 0.352], ["O", 0.0591, 0.5988, 0.6098], ["O", 0.297, 0.9938, 0.471], ["O", 0.1121, 0.1331, 0.4031], ["O", 0.6771, 0.4772, 0.807], ["O", 0.0155, 0.4745, 0.7017], ["O", 0.5297, 0.2805, 0.742], ["O", 0.0967, 0.769, 0.6732], ["Hf", 0.3157, 0.1641, 0.7213], ["O", 0.6064, 0.0239, 0.6973], ["O", 0.5357, 0.5517, 0.4895], ["O", 0.171, 0.7017, 0.7552], ["Hf", 0.2035, 0.6522, 0.5575], ["O", 0.2003, 0.5031, 0.356], ["Hf", 0.11, 0.2993, 0.3607], ["O", 0.7378, 0.8553, 0.4727], ["Hf", 0.7535, 0.1335, 0.7511], ["O", 0.9218, 0.3128, 0.6045], ["O", 0.8262, 0.5431, 0.5702], ["Hf", 0.1913, 0.9359, 0.5388], ["O", 0.0125, 0.8995, 0.493], ["Hf", 0.6821, 0.6767, 0.4395], ["Hf", 0.5707, 0.8376, 0.5365], ["O", 0.9614, 0.0932, 0.4943], ["O", 0.4372, 0.4701, 0.5811], ["O", 0.5368, 0.6988, 0.6619], ["Be", 0.7867, 0.6312, 0.8046], ["O", 0.3557, 0.8536, 0.6785], ["O", 0.7062, 0.277, 0.8841], ["O", 0.8103, 0.7134, 0.8577], ["O", 0.5466, 0.9008, 0.6037], ["Hf", 0.6034, 0.3806, 0.6742], ["O", 0.5797, 0.0962, 0.7902], ["O", 0.8574, 0.2028, 0.6867], ["O", 0.7561, 0.0082, 0.5534], ["O", 0.9554, 0.0844, 0.6008], ["Hf", 0.9886, 0.2338, 0.5482], ["O", 0.1704, 0.0579, 0.5927], ["O", 0.8832, 0.7918, 0.4083], ["Be", 0.9084, 0.3518, 0.6652], ["O", 0.9065, 0.7872, 0.6928], ["O", 0.278, 0.4035, 0.4392], ["Hf", 0.4817, 0.4357, 0.7888], ["O", 0.2925, 0.5604, 0.7184], ["Hf", 0.4348, 0.9372, 0.7479], ["O", 0.1868, 0.3173, 0.5554], ["O", 0.8074, 0.0126, 0.7765], ["Hf", 0.8514, 0.8947, 0.819], ["O", 0.2862, 0.8517, 0.5792], ["O", 0.1598, 0.514, 0.4985], ["O", 0.7877, 0.4027, 0.6577], ["O", 0.8105, 0.025, 0.3872], ["O", 0.4087, 0.5475, 0.2866], ["Hf", 0.9762, 0.7103, 0.4557], ["O", 0.3965, 0.0987, 0.5601], ["Hf", 0.7455, 0.052, 0.6316], ["O", 0.7135, 0.2224, 0.3709], ["O", 0.461, 0.2839, 0.8449], ["Hf", 0.3089, 0.2521, 0.4243], ["Hf", 0.3338, 0.4734, 0.5128], ["O", 0.7389, 0.0799, 0.2758], ["O", 0.2912, 0.9885, 0.7577], ["O", 0.4789, 0.9018, 0.4895], ["Hf", 0.8682, 0.9101, 0.5419], ["Hf", 0.1882, 0.6538, 0.6772], ["Hf", 0.824, 0.3129, 0.438], ["O", 0.9268, 0.6484, 0.7786], ["O", 0.536, 0.5049, 0.7134], ["O", 0.4185, 0.5476, 0.8196], ["Be", 0.8922, 0.1965, 0.2636], ["O", 0.4264, 0.1518, 0.6586], ["Hf", 0.9185, 0.6533, 0.6337], ["Hf", 0.3013, 0.6089, 0.7918], ["O", 0.9998, 0.3307, 0.4149], ["Hf", 0.9956, 0.9665, 0.649], ["O", 0.8644, 0.9901, 0.8825], ["Hf", 0.6336, 0.284, 0.8183], ["O", 0.5543, 0.6039, 0.383], ["O", 0.4293, 0.8036, 0.7931], ["O", 0.3035, 0.287, 0.7684], ["O", 0.4851, 0.0077, 0.3807], ["O", 0.3006, 0.3091, 0.3477], ["O", 0.9546, 0.8252, 0.5923], ["Hf", 0.081, 0.8343, 0.7466], ["O", 0.3478, 0.6931, 0.4177], ["Hf", 0.768, 0.342, 0.5739], ["O", 0.9342, 0.5163, 0.4338], ["O", 0.1518, 0.7392, 0.4164], ["Hf", 0.9293, 0.9864, 0.4294], ["O", 0.3586, 0.2675, 0.5023], ["Hf", 0.3452, 0.247, 0.5905], ["O", 0.7851, 0.6174, 0.4837], ["O", 0.0991, 0.7326, 0.516], ["Hf", 0.6984, 0.7194, 0.6971], ["O", 0.0242, 0.9248, 0.7971], ["O", 0.8638, 0.297, 0.5122], ["Be", 0.5679, 0.1629, 0.3997], ["Hf", 0.3843, 0.5222, 0.6577], ["Hf", 0.4461, 0.0004, 0.6219], ["O", 0.793, 0.9171, 0.6647], ["O", 0.6921, 0.7413, 0.5599], ["O", 0.9098, 0.2587, 0.2126], ["O", 0.125, 0.0269, 0.704], ["O", 0.6298, 0.1607, 0.4572], ["O", 0.3278, 0.3088, 0.6611], ["O", 0.564, 0.3539, 0.5988], ["Hf", 0.9864, 0.5106, 0.7743], ["Hf", 0.6455, 0.5366, 0.5521], ["O", 0.9942, 0.2262, 0.3052], ["O", 0.1154, 0.5017, 0.8197], ["Hf", 0.1403, 0.5508, 0.4233], ["O", 0.2646, 0.581, 0.6211], ["O", 0.8149, 0.3256, 0.7803], ["H", 0.9986, 0.3308, 0.205], ["H", 0.3649, 0.377, 0.3243], ["H", 0.6867, 0.0497, 0.2448], ["H", 0.365, 0.5268, 0.254], ["H", 0.8624, 0.9661, 0.9176], ["H", 0.3701, 0.2108, 0.8491], ["H", 0.8618, 0.7095, 0.8858], ["H", 0.7624, 0.2458, 0.8987]]}, "definitions": "The barrier for holes is the channel's valence edge less the insulator's, and that for electrons is the insulator's conduction edge less the channel's. By our own rule, the glass's valence edge passes over one filled level for every 20 anions, which in oxides usually puts it 0.2 to 0.7 eV under the highest, and with nitrogen can put it further. Its conduction edge passes over up to as many empty levels that are spread over fewer than ten atoms.", "run_times": ["r²SCAN and HSE06 on the channel in our DFT code, 2 runs (3 to 12 atoms): 10 to 58 s each on 16 vCPUs (AMD EPYC).", "melt, quench and vibrations of the glass with PET-MAD, 6 runs (104 atoms): 2,281 to 2,843 s each on 4 vCPUs (AMD EPYC).", "r²SCAN relaxation of the glass in our DFT code, 6 runs (104 atoms): 133 to 531 s each on 16 vCPUs (AMD EPYC).", "levels of the glass in our DFT code, once with HSE06 and twice with dielectric-dependent PBE0, 6 runs (104 atoms): 481 to 760 s each on 16 vCPUs (AMD EPYC).", "melt and quench of the film with PET-MAD, 16 runs (131 atoms): 1,726 to 3,492 s each on 4 vCPUs (AMD EPYC).", "relaxation of the sheet on the film with PET-MAD and D3, 16 runs (167 atoms): 483 to 1,497 s each on 4 vCPUs (AMD EPYC).", "r²SCAN+rVV10 relaxation of the stack in our DFT code, 16 runs (167 atoms): 100 to 223 s each on 16 vCPUs (AMD EPYC, Intel Xeon)."]}